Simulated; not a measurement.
{"formula": "NiRhSe4", "space_group": "P2/m", "property": "optical response and colour of a metal", "method": {"name": "r²SCAN+rVV10", "program": "dft", "known_error": "In our tests on 21 metals, its reflectance near 633 nm missed the measured one by 4 percentage points in the median, but by 19 to 28 in copper, TiN and AuAl₂, and in an earlier test by 38 in VN."}, "notes": ["The spectrum is that of independent particles, without local fields or spin–orbit coupling. The free electrons' damping isn't calculated, but taken as 0.1 eV. The transitions between bands are smeared by 0.1 eV, and their lifetimes, which would smooth peaks and dips, are left out.", "A reflectance is a flat surface's at normal incidence, and the colour is that of its mirror reflection in daylight. They and ε are means over polarisations. The film is free-standing and has that mean ε, and the sunlight is AM1.5G. The sphere is far smaller than the wavelength, and a value for a range is a mean over photon energy.", "Local fields would change ε most for light polarised perpendicular to its layers.", "The lowest plasmon is taken as the first energy at which ε₁ rises through zero with an ε₂ under 2, or under 5 if that zero is sharp. The strongest peak of energy loss can lie far higher. Over 8 eV ε₁ often grazes zero, so the plasmon can be many eV wide, and another zero could have counted. Its energy hasn't been tested against measurement."], "structure": {"cell": {"a": 4.977, "b": 3.622, "c": 6.228, "beta": 90.57}, "sites": [["Ni", "1a", 0, 0, 0], ["Rh", "1f", 0, 0.5, 0.5], ["Se", "2m", 0.2617, 0, 0.332], ["Se", "2n", 0.2406, 0.5, 0.846]], "relaxed_in": "r²SCAN+rVV10", "starting_structure": "a calculated one from the Alexandria database"}, "values": {"unscreened_plasma_energy_of_free_electrons_eV": 3.61, "least_unscreened_plasma_energy_over_polarisations_eV": 2.71, "polarisation_of_plasmon_and_onset": "in the direction in which the crystal conducts best", "lowest_plasmon_eV": 21.4, "interband_onset_eV": null, "reflectance_percent": {"450 nm": 50, "550 nm": 56, "633 nm": 58, "650 nm": 58}, "permittivity_at_633_nm": {"ε1": -2.9, "ε2": 22}, "interband_ε2": {"0.5 eV": 48, "0.75 eV": 42, "1 eV": 35, "1.25 eV": 29, "1.5 eV": 27, "2 eV": 21, "3 eV": 13, "5 eV": 4.5}, "plasmonic_quality_−ε1/ε2_at_633_nm": 0.13, "colour_CIELAB": {"L*": 80, "a*": 0, "b*": 5, "C*": 5}, "sunlight_absorbed_by_an_opaque_piece_percent": 42, "daylight_through_a_10_nm_film_percent": 24, "width_of_hyperbolic_range_eV": 0.0, "absorption_of_a_small_sphere_in_water_um2_per_um3": {"400 to 700 nm": 17, "700 to 1350 nm": 4.7}, "mean_interband_ε2_from_800_to_2500_nm": 36}, "ground_state": {"method": "r²SCAN+rVV10", "program": "dft", "energy_above_hull_meV_per_atom": 26, "magnetic_order": "none"}, "notes_on_the_results": {"notes": ["The free electrons' plasma energy is 3.61 eV (4.1 at 22° from c, 3.9 along b and 2.7 at 21° from a). The plasmon is given for light polarised in the direction in which the crystal conducts best. That polarisation's ε₁ first rises through zero at 5.69 eV, but with an ε₂ of 3.0 that is too damped to count as a plasmon. With such a loss a zero counts only if its width is under a fifth of its energy, and this one's width is 3.13 eV. The lowest zero that is sharp, or has little loss, is the plasmon at 21.40 eV.", "Up to 8 eV, the mean ε₂ of the transitions between bands has a local peak of 48 at 0.6 eV. For light polarised in the direction in which the crystal conducts best, the ε₂ of the transitions between bands is already over 1 at 0.3 eV, the lowest energy that is looked at, so no onset is given. A clear window, in which it stays under 1 just above the plasmon, is looked for only where the plasmon lies under 5 eV.", "At 633 nm, by axis, ε is −5.5 + 22i along b, −3.8 + 21i at 8° from c and 0.70 + 23i nearly perpendicular to the bc plane. Depending on the polarisation, the reflectance runs from 56 to 60%, a contrast of 4 points.", "Between 0.5 and 5 eV, a small sphere of it in water absorbs with its most prominent peak at 4.93 eV, where its cross-section for each volume is 105 μm² per μm³ and ε is −2.3 + 3.6i for the polarisation that absorbs most. The sphere's plasmon needs ε₁ near −3.5 and a small ε₂.", "From 0.38 eV to 1.98 eV, ε₁ is negative for one polarisation and positive for another, and that is the widest of several such stretches. But to count as hyperbolic it has to be larger in size than ε₂ in both, and no such range is 0.05 eV wide. Within that stretch it comes nearest at 1.08 eV, where ε is −14 + 39i nearly perpendicular to the ab plane and 13 + 27i at 9° from a."]}, "run_times": {"this_property": ["r²SCAN+rVV10 single point with independent-particle optics (6 atoms, 540 k-points, 270-point k-mesh for the optics, 94 bands, k·p interpolation between the k-points): 83 s on 4 vCPUs (AMD EPYC)."]}}